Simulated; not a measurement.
{"formula": "Cs3Ca2At2Br5", "space_group": "I4/mmm", "property": "refractive index and optical absorption", "method": {"name": "r²SCAN+rVV10 by independent particles, moved to HSE06's gap, without excitons, local fields, phonons or spin–orbit coupling", "program": "dft", "known_error": "In our tests on 54 crystals with direct gaps over 1.2 eV, it missed the refractive index measured below the gap by 3% on average, while Abbe numbers were about a quarter too high, and absorption near the edge was often only half the measured."}, "notes": ["If p, d or f levels of At form a band edge, spin–orbit coupling mixes them, which can shrink the spread between polarisations.", "The onsets rest on HSE06's gap, which is too narrow in such halides, and leave out excitons, which lower a real edge and so take back part of that error. In our tests on five, that gap lay from 1.5 eV under the measured edge of absorption to 0.3 above it.", "The remaining notes are on the crystal's structure and ground state.", "Nearly all the compounds of At from which the hull is built are copies of like elements' compounds, so a missing competing phase is likelier than usual.", "Spin–orbit coupling, left out unless a result names it, is strong in At. In our r²SCAN tests it raised four astatides' formation energies by 0.2 eV per At atom, lowered KAtF₄'s by as much, and narrowed the astatides' gaps by up to 0.9 eV.", "The gap in r²SCAN+rVV10 is typically 20 to 30% too narrow, by our tests.", "With spin–orbit coupling a gap in r²SCAN+rVV10 is usually too narrow, so it needn't be nearer the real one than the gap without."], "caution": "Some of these results are doubtful; see the notes after them.", "structure": {"cell": {"a": 5.669, "c": 30.47}, "sites": [["Cs", "2a", 0, 0, 0], ["Cs", "4e", 0, 0, 0.1741], ["Ca", "4e", 0, 0, 0.4064], ["At", "4e", 0, 0, 0.3018], ["Br", "2b", 0, 0, 0.5], ["Br", "8g", 0, 0.5, 0.0901]], "relaxed_in": "r²SCAN+rVV10", "starting_structure": "a guess, made by putting other elements into another crystal's structure, with its cell estimated from like compounds, by learned potentials and a fit to DFT's volumes"}, "values": {"refractive_index_at_long_wavelengths": 1.8, "electronic_permittivity": 3.25, "refractive_index_at_589_nm": 1.85, "refractive_index_at_589_nm_by_polarisation": {"across c": 1.84, "along c": 1.86}, "birefringence_at_long_wavelengths": 0.022, "birefringence_at_589_nm": 0.025, "abbe_number": 26, "onset_of_direct_absorption_at_1_per_μm_eV": 4.7, "onset_above_band_gap_eV": 0.04, "onset_of_direct_absorption_at_10_per_μm_eV": 5.27, "direct_absorption_at_589_nm_per_μm": 0, "efficiency_of_an_ideal_solar_cell_0.5_μm_thick_by_direct_absorption_percent": 0.0}, "ground_state": {"method": "r²SCAN+rVV10", "program": "dft", "energy_above_hull_meV_per_atom": 0, "magnetic_order": "none"}, "notes_on_the_results": {"notes": ["Every transition is moved up by 0.40 eV, which makes the least direct gap 4.66 eV, as in HSE06. That is also its band gap.", "The transition across r²SCAN+rVV10's least direct gap, at Γ, is allowed: its Kane energy 2|p|²/m is 4.23 eV, as a mean over polarisations (6.3 across c and 0.00 along c). That is summed over the 2 transitions within about 0.03 eV of the lowest.", "Some polarisation reaches 1 per μm at 4.68 eV, and at 4.94 eV all of them do, a spread of 0.26 eV. By axis, it is first reached at 4.68 eV across c and 4.94 eV along c.", "Up to 12 eV, the mean ε₂, smoothed by 0.1 eV, has a peak of 4.9 at 6.9 eV.", "Spin–orbit coupling, which is left out, narrows the least direct gap by 0.85 eV, and may move the onsets by as much."]}, "run_times": {"this_property": ["HSE06 single point with band energies (12 atoms, 25 k-points, bands at 4 k-points): 29 s on 16 vCPUs (Intel Xeon).", "r²SCAN+rVV10 single point with independent-particle optics, 2 runs (12 atoms, 49 k-points): 54 s (1 k-point for the optics, 48 empty bands) and 10 min (92 empty bands, k·p interpolation between the k-points) on 4 vCPUs (Intel Xeon).", "Together these used 52 vCPU-minutes."]}}